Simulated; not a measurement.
{"formula": "Ca3Ni4In7", "space_group": "C2/m", "property": "optical response and colour of a metal", "method": {"name": "r²SCAN", "program": "dft", "known_error": "In our tests on 21 metals, its reflectance near 633 nm missed the measured one by 4 percentage points in the median, but by 19 to 28 in copper, TiN and AuAl₂, and in an earlier test by 38 in VN."}, "notes": ["The spectrum is that of independent particles, without local fields or spin–orbit coupling. The free electrons' damping isn't calculated, but taken as 0.1 eV. The transitions between bands are smeared by 0.1 eV, and their lifetimes, which would smooth peaks and dips, are left out.", "A reflectance is a flat surface's at normal incidence, and the colour is that of its mirror reflection in daylight. They and ε are means over polarisations. The film is free-standing and has that mean ε, and the sunlight is AM1.5G. The sphere is far smaller than the wavelength, and a value for a range is a mean over photon energy.", "The lowest plasmon is taken as the first energy at which ε₁ rises through zero with an ε₂ under 2, or under 5 if that zero is sharp. The strongest peak of energy loss can lie far higher. Over 8 eV ε₁ often grazes zero, so the plasmon can be many eV wide, and another zero could have counted. Its energy hasn't been tested against measurement."], "values": {"unscreened_plasma_energy_of_free_electrons_eV": 3.68, "least_unscreened_plasma_energy_over_polarisations_eV": 2.94, "polarisation_of_plasmon_and_onset": "in the direction in which the crystal conducts best", "lowest_plasmon_eV": 11.8, "interband_onset_eV": null, "reflectance_percent": {"450 nm": 55, "550 nm": 61, "633 nm": 63, "650 nm": 63}, "permittivity_at_633_nm": {"ε1": -8.7, "ε2": 18}, "interband_ε2": {"0.5 eV": 94, "0.75 eV": 59, "1 eV": 42, "1.25 eV": 31, "1.5 eV": 25, "2 eV": 17, "3 eV": 9.5, "5 eV": 5.6}, "plasmonic_quality_−ε1/ε2_at_633_nm": 0.49, "colour_CIELAB": {"L*": 82, "a*": 0, "b*": 5, "C*": 5}, "sunlight_absorbed_by_an_opaque_piece_percent": 35, "daylight_through_a_10_nm_film_percent": 27, "width_of_hyperbolic_range_eV": 0.0, "absorption_of_a_small_sphere_in_water_um2_per_um3": {"400 to 700 nm": 20, "700 to 1350 nm": 4.7}, "mean_interband_ε2_from_800_to_2500_nm": 47}, "structure": {"cell": {"a": 16.207, "b": 4.38, "c": 9.756, "beta": 122.93}, "sites": [["Ca", "2a", 0, 0, 0], ["Ca", "4i", 0.3108, 0, 0.3019], ["Ni", "4i", 0.1164, 0, 0.8299], ["Ni", "4i", 0.3328, 0, 0.7158], ["In", "2c", 0, 0, 0.5], ["In", "4i", 0.163, 0, 0.4214], ["In", "4i", 0.3142, 0, 0.9669], ["In", "4i", 0.4967, 0, 0.7253]], "relaxed_in": "r²SCAN", "starting_structure": "a calculated one from the Alexandria database"}, "ground_state": {"method": "r²SCAN", "program": "dft", "energy_above_hull_meV_per_atom": 80, "magnetic_order": "none"}, "notes_on_the_results": {"notes": ["The free electrons' plasma energy is 3.68 eV (4.6 along b, 3.3 nearly perpendicular to the bc plane and 2.9 at 7° from c). The plasmon is given for light polarised in the direction in which the crystal conducts best. With the transitions between bands, the lowest plasmon lies at 11.80 eV, where that polarisation's ε₁ rises through zero and ε₂, with the free electrons' part, is 0.52.", "For light polarised in the direction in which the crystal conducts best, the ε₂ of the transitions between bands is already over 1 at 0.3 eV, the lowest energy that is looked at, so no onset is given. A clear window, in which it stays under 1 just above the plasmon, is looked for only where the plasmon lies under 5 eV.", "At 633 nm, by axis, ε is −13 + 18i at 17° from a, −7.9 + 19i at 16° from c and −5.4 + 17i along b. Depending on the polarisation, the reflectance runs from 58 to 69%, a contrast of 10 points by the unrounded values.", "The absorption of a small sphere of it in water has no strong, clear peak between 0.5 and 5 eV, but rises to 91 μm² per μm³ by 5 eV. The sphere's plasmon needs ε₁ near −3.5 and a small ε₂."]}, "run_times": {"this_property": ["r²SCAN single point with independent-particle optics (14 atoms, 240 k-points, 217 bands, k·p interpolation between the k-points): 2.7 min on 16 vCPUs (Intel Xeon)."]}}